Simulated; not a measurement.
{"formula": "MgHg2Se3", "space_group": "Imm2", "property": "Seebeck coefficient against doping and temperature", "of": {"carriers": "holes"}, "method": {"name": "Boltzmann equation at a constant relaxation time, on HSE06's bands with spin–orbit coupling, as our own script fitted them to its levels and r²SCAN's", "program": "The DFT code and BoltzTraP2 26.3.1", "known_error": "In our tests on 16 doped crystals with gaps under 1 eV in r²SCAN, it missed 66 measured coefficients by 20 μV/K in the median, and nine in ten by under 70."}, "notes": ["BoltzTraP2 interpolated the bands from 330 k-points that symmetry leaves distinct, and misses further points near the edges by about 1 meV.", "Each mass is that of one parabolic band with as many holes and the same conductivity or Seebeck coefficient.", "The values without an axis are for grains of all orientations side by side.", "While one sign of carrier conducts, the coefficient depends on how the relaxation time changes with energy, and not on its length. The second set of values has scattering in proportion to the density of states, which in doped crystals missed measurements by more, nearly always falling short, and sometimes had the wrong sign.", "Doping only moves the Fermi level in the static crystal's bands, which is crude at 10²¹ per cm³. Phonon drag and polarons are left out, and whether the crystal can be so doped or so heated isn't calculated."], "caution": "Some of these results are doubtful; see the notes after them.", "values": {"net_doping_per_cm3": [1e+18, 1e+19, 1e+20, 1e+21], "seebeck_coefficient_microvolt_per_K": {"300 K": [469, 281, 135, 49], "600 K": [606, 410, 229, 92], "900 K": [609, 480, 290, 128]}, "seebeck_coefficient_with_scattering_by_density_of_states_microvolt_per_K": {"300 K": [351, 172, 66, 27], "600 K": [492, 301, 138, 47], "900 K": [-261, 355, 197, 69]}, "seebeck_coefficient_by_axis_microvolt_per_K": {"a": {"300 K": [446, 260, 125, 48], "600 K": [593, 398, 222, 87], "900 K": [619, 472, 283, 121]}, "b": {"300 K": [515, 325, 155, 50], "600 K": [629, 432, 242, 99], "900 K": [591, 496, 304, 142]}, "c": {"300 K": [498, 306, 140, 50], "600 K": [614, 417, 231, 94], "900 K": [604, 483, 292, 129]}}, "conductivity_over_relaxation_time_1e18_per_ohm_m_s": {"300 K": [0.044, 0.42, 3.6, 31], "600 K": [0.036, 0.36, 3.4, 30], "900 K": [0.035, 0.33, 3.2, 29]}, "conductivity_over_relaxation_time_by_axis_1e18_per_ohm_m_s": {"a": {"300 K": [0.082, 0.76, 5.6, 48], "600 K": [0.058, 0.57, 5.2, 45], "900 K": [0.052, 0.5, 4.8, 42]}, "b": {"300 K": [0.019, 0.19, 2.1, 20], "600 K": [0.021, 0.21, 2.1, 20], "900 K": [0.022, 0.21, 2.1, 20]}, "c": {"300 K": [0.031, 0.31, 3.1, 26], "600 K": [0.029, 0.29, 2.9, 26], "900 K": [0.029, 0.28, 2.7, 25]}}, "undoped_seebeck_coefficient_microvolt_per_K": {"600 K": -567, "900 K": -372}, "undoped_seebeck_coefficient_with_scattering_by_density_of_states_microvolt_per_K": {"600 K": -736, "900 K": -482}, "undoped_seebeck_coefficient_by_axis_microvolt_per_K": {"a": {"600 K": -480, "900 K": -315}, "b": {"600 K": -653, "900 K": -427}, "c": {"600 K": -594, "900 K": -389}}, "undoped_conductivity_over_relaxation_time_1e18_per_ohm_m_s": {"600 K": 0.00066, "900 K": 0.022}, "undoped_conductivity_over_relaxation_time_by_axis_1e18_per_ohm_m_s": {"a": {"600 K": 0.00077, "900 K": 0.026}, "b": {"600 K": 0.0006, "900 K": 0.02}, "c": {"600 K": 0.0006, "900 K": 0.021}}, "undoped_carriers_of_each_sign_per_cm3": {"600 K": 2300000000000000.0, "900 K": 8.5e+16}, "fermi_level_below_the_valence_band_top_eV": {"300 K": [-0.07, -0.01, 0.08, 0.27], "600 K": [-0.21, -0.09, 0.04, 0.26], "900 K": [-0.39, -0.21, -0.02, 0.24]}, "conductivity_mass_in_electron_masses": {"300 K": [0.64, 0.67, 0.78, 0.9], "600 K": [0.78, 0.79, 0.83, 0.93], "900 K": [0.86, 0.86, 0.88, 0.97]}, "seebeck_mass_in_electron_masses": {"300 K": [0.82, 0.88, 1.1, 1.7], "600 K": [1.2, 1.2, 1.3, 1.6], "900 K": [1.4, 1.4, 1.5, 1.6]}, "highest_power_factor_over_relaxation_time_1e10_W_per_m_K2_s": {"300 K": 8.5, "600 K": 26, "900 K": 48}, "doping_at_that_power_factor_per_cm3": {"300 K": 6e+20, "600 K": 7e+20, "900 K": 9e+20}, "seebeck_coefficient_at_that_power_factor_microvolt_per_K": {"300 K": 67, "600 K": 114, "900 K": 133}, "with_a_coefficient_of_at_least_100_microvolt_per_K": {"highest_power_factor_over_relaxation_time_1e10_W_per_m_K2_s": {"300 K": 7.4}, "doping_at_that_power_factor_per_cm3": {"300 K": 2e+20}, "seebeck_coefficient_at_that_power_factor_microvolt_per_K": {"300 K": 100}}, "gap_of_these_bands_eV": 0.88}, "structure": {"cell": {"a": 4.314, "b": 12.865, "c": 6.041}, "sites": [["Mg", "2a", 0, 0, 0], ["Hg", "4d", 0, 0.3343, 0.0058], ["Se", "2b", 0, 0.5, 0.2712], ["Se", "4d", 0, 0.1619, 0.2479]], "relaxed_in": "r²SCAN+rVV10", "starting_structure": "a calculated one from the Alexandria database"}, "ground_state": {"method": "r²SCAN+rVV10", "program": "dft", "energy_above_hull_meV_per_atom": 36, "magnetic_order": "none"}, "notes_on_the_results": {"notes": ["The bands are r²SCAN's, corrected by a fit to HSE06's own levels at 41 k-points. Near the edges the fit misses a point that is left out of it by about 4 meV, on average.", "The bands have a gap of 0.88 eV, against a gap of 0.45 eV in r²SCAN with spin–orbit coupling. HSE06 was made self-consistent on a thin k-mesh, which can widen a narrow gap by about 0.05 eV.", "Within 0.3 eV of their top, the valence bands have maxima at Γ (one valley) and at Γ (one valley, 0.07 eV lower).", "The undoped crystal's own electrons and holes change the coefficient by 10 μV/K or more up to 10¹⁸ per cm³ at 900 K, and the second set's often at heavier doping and lower temperature too. Those values hang on the gap, and on giving electrons and holes the same relaxation time.", "The undoped values hang on the gap, and the coefficient above all on the assumption that electrons and holes have the same relaxation time. At 600 and 900 K they hold only for a perfect crystal, since a real one's defects can outnumber so few carriers. At 300 K the gap is too wide for the sums to give them.", "The highest power factor is sought among the dopings of 10¹⁷ to 10²¹ per cm³ that give the coefficient the carriers' own sign, and leave the Fermi level within 0.5 eV of the gap. At 300 K its coefficient is under 100 μV/K in size, so the carriers' own conduction of heat would leave a poor thermoelectric.", "The remaining notes are on the crystal's structure and ground state.", "In r²SCAN+rVV10, a gap as narrow as this crystal's is often half the real one, or less."]}, "run_times": {"this_property": ["r²SCAN single point, 2 runs (6 atoms): 7 s (72 k-points) and 12 s (240 k-points) on 4 vCPUs (Intel Xeon 6975P-C).", "r²SCAN single point with band energies, 2 runs (6 atoms, 135 k-points): 13 s (bands at 4 k-points) and 34 s (bands at 136 k-points) on 4 vCPUs.", "r²SCAN+SOC single point with band energies, 6 runs (6 atoms, 120 k-points): from 12 s (bands at 11 k-points) to 38 s (bands at 134 k-points) on 16 vCPUs (AMD EPYC), summing to 2.3 min.", "r²SCAN+SOC single point with band energies (6 atoms, 120 k-points, bands at 4 k-points): 28 s on 4 vCPUs (AMD EPYC).", "Gaussian-process model of a hybrid's correction to the bands, 3 runs: 2 to 3 s each on 4 vCPUs (AMD EPYC), summing to 7 s.", "HSE06+SOC single point with band energies, 2 runs (6 atoms, 32 k-points, light settings): 2.0 min (bands at 12 k-points) and 2.4 min (bands at 18 k-points) on 16 vCPUs (AMD EPYC).", "BoltzTraP2, band interpolation and Boltzmann transport (6 atoms, 10 bands, 330 irreducible k-points): 22 s on 4 vCPUs (AMD EPYC).", "BoltzTraP2, band interpolation and search for valleys (6 atoms, 10 bands, 330 irreducible k-points): 19 s on 4 vCPUs (AMD EPYC).", "Together these used 1.9 vCPU-hours."]}}